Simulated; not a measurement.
{"formula": "TiTaNbIr", "space_group": "F-43m", "property": "relaxed structure and formation energy", "method": {"name": "r²SCAN", "program": "our DFT code", "known_error": "On alloys and other crystals with few anions or none in our tests, it missed measured formation enthalpies by 0.05 eV per atom and volumes by 1.5% on average. Its competing phases and elements may have used any of our builds. Put on one zero, their energies agreed within 0.13 meV per atom in nine of ten, but about one magnetic run in fifty ended in another state."}, "notes": ["A learned potential took the relaxation's first steps, and DFT finished it. No distortion of lower symmetry was looked for, except any that an order of spins or orbitals brings, so the crystal may be unstable against one.", "The values with spin–orbit coupling rest on a further run, with no atom moved. All the others leave it out. In our tests on six compounds, our DFT code and VASP differed by 0.01 eV per atom on average in the coupling's effect on the formation energy.", "The hull is built from a list of measured and predicted phases of these elements, in the same method. Most of those were relaxed by a learned potential and then loosely by DFT, which in a few left the potential's cell as it was.", "In our tests the cohesive energies of 22 transition metals missed by 0.4 eV per atom on average, and a compound carries its elements' errors in proportion.", "The states at the Fermi level are averaged over about 0.1 eV.", "The formation energy is relative to ω-Ti (lower in r²SCAN than its usual form), bcc Ta, bcc Nb and fcc Ir.", "Our list of phases has no other structure of this formula, so none was compared."], "structure": {"cell": {"a": 6.369}, "sites": [["Ti", "4a", 0, 0, 0], ["Ta", "4b", 0.5, 0.5, 0.5], ["Nb", "4c", 0.25, 0.25, 0.25], ["Ir", "4d", 0.75, 0.75, 0.75]], "relaxed_in": "r²SCAN", "before_relaxation": {"source": "a calculated one from the Alexandria database", "space_group": "F-43m", "cell": {"a": 6.398}, "sites": [["Ti", "4a", 0, 0, 0], ["Ta", "4b", 0.5, 0.5, 0.5], ["Nb", "4c", 0.25, 0.25, 0.25], ["Ir", "4d", 0.75, 0.75, 0.75]]}}, "values": {"formation_energy_eV_per_atom": -0.522, "energy_above_hull_meV_per_atom": 50, "cohesive_energy_eV_per_atom": 7.07, "band_gap_eV": 0.0, "states_at_fermi_level_per_eV_per_atom": 0.74, "unenhanced_sommerfeld_coefficient_mJ_per_K2_per_mol_of_atoms": 1.73, "density_g_per_cm3": 13.22, "volume_Å3_per_atom": 16.14, "magnetic_order": "none", "formation_energy_with_spin_orbit_eV_per_atom": -0.536, "band_gap_with_spin_orbit_eV": 0.0, "states_at_fermi_level_with_spin_orbit_per_eV_per_atom": 0.68, "dimensions_of_bonding": 3, "is_polar": false, "nearest_neighbours_Å": {"Ta–Nb": 2.76, "Ti–Ir": 2.76, "Ti–Nb": 2.76}, "neighbours": {"Ti": "4 Nb at 2.76 Å, 4 Ir at 2.76 Å and 6 Ta at 3.18 Å", "Ta": "4 Nb at 2.76 Å, 4 Ir at 2.76 Å and 6 Ti at 3.18 Å", "Nb": "4 Ti at 2.76 Å, 4 Ta at 2.76 Å and 6 Ir at 3.18 Å", "Ir": "4 Ti at 2.76 Å, 4 Ta at 2.76 Å and 6 Nb at 3.18 Å"}, "lowest_mixture_of_other_formulas": [{"formula": "Ti3Nb3Ir2", "space_group": "R32", "share_of_atoms": 0.4, "formation_energy_eV_per_atom": -0.582, "structure_is_from": "OQMD"}, {"formula": "TiTa5Ir2", "space_group": "P-4m2", "share_of_atoms": 0.4, "formation_energy_eV_per_atom": -0.568, "structure_is_from": "OQMD"}, {"formula": "TiNb2Ir", "space_group": "Ama2", "share_of_atoms": 0.2, "formation_energy_eV_per_atom": -0.559, "structure_is_from": "OQMD"}], "energy_above_that_mixture_meV_per_atom": 50}, "notes_on_the_results": {"notes": ["No lower state came from starting with parallel or opposed spins."]}, "run_times": {"relaxation_and_ground_state": ["The learned potential PET-MAD, first guess at the structure, which DFT may not use (4 atoms): 10 s on 4 vCPUs (AMD EPYC).", "Our DFT code, r²SCAN single point, 7 runs: from 5 s (4 atoms, 8×8×8 k-mesh, light settings) to 22 s (8 atoms, 256 k-points, spin-polarised, light settings) on 4 vCPUs (Intel Xeon), summing to 81 s.", "Our DFT code, r²SCAN relaxation, 2 runs (4 atoms, 4 steps): 9 s (8×8×8 k-mesh) and 16 s (15×15×15 k-mesh) on 4 vCPUs (Intel Xeon).", "Our DFT code, r²SCAN single point with band energies (4 atoms, 9×9×9 k-mesh, bands at 132 k-points): 13 s on 4 vCPUs (Intel Xeon).", "Our DFT code, r²SCAN single point with density of states (4 atoms, 13×13×13 k-mesh): 15 s on 4 vCPUs (Intel Xeon).", "Our DFT code, r²SCAN+SOC single point with density of states (4 atoms, 13×13×13 k-mesh): 23 s on 16 vCPUs (Intel Xeon).", "Together these used 16 vCPU-minutes."]}}